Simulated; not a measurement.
{"formula": "BiAlF6", "space_group": "R-3", "property": "spin–orbit splittings at the band edges", "method": {"name": "r²SCAN with spin–orbit coupling", "program": "dft", "known_error": "In our tests on 11 semiconductors with no atom heavier than tellurium, r²SCAN's split-off energies were typically 5% under the measured ones (in Carrier and Wei, arXiv:cond-mat/0403409), while its gaps are usually too narrow, and its spin splittings have had only one test against measurement (Sakano et al., arXiv:1205.3005)."}, "notes": ["The bands, and so the gap, were made self-consistent with spin–orbit coupling, with no atom moved.", "The crystal has an inversion, which with time reversal keeps every level twofold, so no band's spins are split.", "Coordinates of k are in the reciprocal axes of the conventional cell.", "The remaining notes are on the crystal's structure and ground state.", "Without spin–orbit coupling, the gap in r²SCAN of a compound of Pb, Bi or Po can be far wider than the real one, as it is in PbTe and Bi₂Te₃.", "With spin–orbit coupling a gap in r²SCAN is usually too narrow, so it needn't be nearer the real one than the gap without."], "structure": {"cell": {"a": 5.199, "c": 14.19}, "sites": [["Bi", "3a", 0, 0, 0], ["Al", "3b", 0, 0, 0.5], ["F", "18f", 0.0044, 0.2856, 0.5739]], "relaxed_in": "r²SCAN", "starting_structure": "a calculated one from the Alexandria database"}, "values": {"r²SCAN_gap_without_the_coupling_eV": 6.1, "r²SCAN_gap_with_the_coupling_eV": 5.07, "valence_top_at": "zone-boundary point k = (0, 0, 1.5)", "conduction_bottom_at": "zone-boundary point k = (0.5, 0, 0.5)", "valence_spin_splitting_meV": 0, "valence_spin_splitting_coefficient_α_eV_Å": 0, "conduction_spin_splitting_meV": 0, "conduction_spin_splitting_coefficient_α_eV_Å": 0}, "ground_state": {"method": "r²SCAN", "program": "dft", "energy_above_hull_meV_per_atom": 52, "magnetic_order": "none"}, "notes_on_the_results": {"notes": ["Without the coupling, the conduction edge at the zone-boundary point k = (0, 0, 1.5) has three levels within 1.31 eV. With it, the second pair of levels there lies 2.11 eV higher than the first, and the third 3.04 eV higher. The closest fit to one threefold level has a split-off energy of 2.31 eV. That doesn't count as a value, since levels so far apart may be unrelated, and fit by chance.", "Without the coupling, the valence edge isn't a threefold level that lies clear of the other bands, so it gets no split-off energy."]}, "run_times": {"this_property": ["r²SCAN+SOC single point with band energies (8 atoms, 98 k-points, with a search for the band edges over many further k-points): 8 s on 16 vCPUs (AMD EPYC)."]}}